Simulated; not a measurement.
{"formula": "LaMgIn6", "space_group": "P4/mmm", "property": "optical response and colour of a metal", "method": {"name": "r²SCAN", "program": "dft", "known_error": "In our tests on 21 metals, its reflectance near 633 nm missed the measured one by 4 percentage points in the median, but by 19 to 28 in copper, TiN and AuAl₂, and in an earlier test by 38 in VN."}, "notes": ["The spectrum is that of independent particles, without local fields or spin–orbit coupling. The free electrons' damping isn't calculated, but taken as 0.1 eV. The transitions between bands are smeared by 0.1 eV, and their lifetimes, which would smooth peaks and dips, are left out.", "A reflectance is a flat surface's at normal incidence, and the colour is that of its mirror reflection in daylight. They and ε are means over polarisations. The film is free-standing and has that mean ε, and the sunlight is AM1.5G. The sphere is far smaller than the wavelength, and a value for a range is a mean over photon energy.", "r²SCAN misplaces the f levels of La, so the transitions from or to them are unreliable.", "The lowest plasmon is taken as the first energy at which ε₁ rises through zero with an ε₂ under 2, or under 5 if that zero is sharp. The strongest peak of energy loss can lie far higher. Over 8 eV ε₁ often grazes zero, so the plasmon can be many eV wide, and another zero could have counted. Its energy hasn't been tested against measurement."], "structure": {"cell": {"a": 6.773, "c": 4.511}, "sites": [["La", "1a", 0, 0, 0], ["Mg", "1c", 0.5, 0.5, 0], ["In", "2f", 0, 0.5, 0], ["In", "4k", 0.2641, 0.2641, 0.5]], "relaxed_in": "r²SCAN", "starting_structure": "a calculated one from the Alexandria database"}, "values": {"unscreened_plasma_energy_of_free_electrons_eV": 5.9, "polarisation_of_plasmon_and_onset": "none, as they are those of the mean ε", "lowest_plasmon_eV": 11.49, "interband_onset_eV": null, "reflectance_percent": {"450 nm": 74, "550 nm": 80, "633 nm": 81, "650 nm": 81}, "permittivity_at_633_nm": {"ε1": -27, "ε2": 19}, "interband_ε2": {"0.5 eV": 120, "0.75 eV": 92, "1 eV": 67, "1.25 eV": 56, "1.5 eV": 37, "2 eV": 18, "3 eV": 8.7, "5 eV": 3.8}, "plasmonic_quality_−ε1/ε2_at_633_nm": 1.4, "colour_CIELAB": {"L*": 92, "a*": -2, "b*": 5, "C*": 5}, "sunlight_absorbed_by_an_opaque_piece_percent": 20, "daylight_through_a_10_nm_film_percent": 20, "width_of_hyperbolic_range_eV": 0.0, "absorption_of_a_small_sphere_in_water_um2_per_um3": {"400 to 700 nm": 12, "700 to 1350 nm": 2.0}, "mean_interband_ε2_from_800_to_2500_nm": 71}, "ground_state": {"method": "r²SCAN", "program": "dft", "energy_above_hull_meV_per_atom": 60, "magnetic_order": "none"}, "notes_on_the_results": {"notes": ["With the transitions between bands, the lowest plasmon lies at 11.49 eV, where the mean ε₁ rises through zero and ε₂, with the free electrons' part, is 0.18.", "The mean ε₂ of the transitions between bands is already over 1 at 0.3 eV, the lowest energy that is looked at, so no onset is given. A clear window, in which it stays under 1 just above the plasmon, is looked for only where the plasmon lies under 5 eV.", "At 633 nm, by axis, ε is −30 + 17i across c and −19 + 23i along c. Depending on the polarisation, it reflects 84% across c and 74% along c, a contrast of 10 points.", "The absorption of a small sphere of it in water has no strong, clear peak between 0.5 and 5 eV, but rises to 100 μm² per μm³ by 5 eV. The sphere's plasmon needs ε₁ near −3.5 and a small ε₂.", "The remaining notes are on the crystal's structure and ground state.", "The crystal's relaxation began in space group Cmmm with 8 atoms in the primitive cell, and ended within 0.03 Å of the higher symmetry of space group P4/mmm."]}, "run_times": {"this_property": ["r²SCAN single point with independent-particle optics (8 atoms, 300 k-points, 150-point k-mesh for the optics, 122 bands, k·p interpolation between the k-points): 81 s on 4 vCPUs (AMD EPYC)."]}}